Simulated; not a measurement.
{"formula": "BaFe2(SeO3)4", "space_group": "P2/c", "property": "Bader charges", "method": {"name": "r²SCAN+U (U = 2.5 eV on Fe), with Bader's analysis of the density", "program": "our DFT code", "known_error": "In our tests on over 100 crystals, our DFT code's and VASP's mean charges of an element differed by 0.01 e in the median, and by about 0.3 e at most, in perchlorates, where our DFT code's match a calculation with all the electrons."}, "notes": ["A Bader charge is not an oxidation state: in a salt it's usually smaller, and in an alloy it also counts how the atoms share the space.", "Our own script averages the atoms' charges, and gives any maximum of the density on a bond between two like atoms of a non-metal or metalloid to those atoms.", "The remaining notes are on the crystal's structure and ground state.", "In our tests on oxides, the gap in r²SCAN with a U missed measured ones by 0.5 eV on average, and was about as often too wide as too narrow.", "r²SCAN+U can choose the wrong magnetic order, or give one to a crystal that really has none."], "structure": {"cell": {"a": 10.147, "b": 5.262, "c": 13.892, "beta": 130.37}, "sites": [["Ba", "2e", 0, 0.4333, 0.25], ["Fe", "2a", 0, 0, 0], ["Fe", "2b", 0.5, 0.5, 0], ["Se", "4g", 0.2529, 0.4946, 0.095], ["Se", "4g", 0.342, 0.0075, 0.8179], ["O", "4g", 0.0907, 0.3124, 0.9689], ["O", "4g", 0.1382, 0.0784, 0.1852], ["O", "4g", 0.1857, 0.2112, 0.5281], ["O", "4g", 0.2962, 0.2881, 0.852], ["O", "4g", 0.3501, 0.1938, 0.4178], ["O", "4g", 0.4214, 0.4481, 0.099]], "relaxed_in": "r²SCAN+U (U = 2.5 eV on Fe)", "starting_structure": "a measured one from the Crystallography Open Database"}, "values": {"mean_charges_e": {"Ba": 1.72, "Fe": 2.0, "Se": 2.08, "O": -1.17}, "mean_basin_volumes_Å3": {"Ba": 25.2, "Fe": 7.6, "Se": 16.0, "O": 14.8}}, "ground_state": {"method": "r²SCAN+U", "program": "our DFT code", "energy_above_hull_meV_per_atom": 0, "magnetic_order": "antiferromagnetic"}, "run_times": {"this_property": ["Our DFT code, r²SCAN+U single point with Bader charges (76 atoms, 45 k-points, spin-polarised): 3.0 min on 16 vCPUs (AMD EPYC)."]}}